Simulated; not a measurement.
{"material": "amorphous Sb₇Se₉₃", "family": "infrared chalcogenide glasses", "design": {"base": "Se", "second": "Sb", "second_percent": 7, "third": null, "third_percent": 0, "fourth": null, "fourth_percent": 0}, "nominal_atomic_percent": {"Sb": 7.0, "Se": 93.0}, "method": "One cell of this glass. A learned potential (a NEP) made a melt of about 101 atoms at 1400 K. The DFT code then cooled it on r²SCAN+rVV10's own forces, from 1200 to 300 K at 14 K/ps under 0.3 GPa, at Γ, with large-core PAW datasets, a cutoff of 300 eV, a smearing of 0.15 eV, steps of 10 fs and a loose convergence of the electrons. It then relaxed the atoms and the volume at 0 K, with its usual datasets. One cell's values scatter about the glass's. The load was chosen to bring six trial glasses near their measured densities when a learned potential cooled them. So fast a quench leaves more disorder than a real glass has, and the composition may really crystallise or unmix. The DFT code calculated the cells in r²SCAN+rVV10 at Γ, without spin. A cell counts as relaxed if no force is over 0.15 eV/Å. A learned potential proposes how the ions follow a strain or a field, and directions in which it slides are pinned. That can leave one cell's modulus a fifth too high. The moduli are Voigt's averages, an upper bound. Neighbours are counted within 0.4 Å of the sum of their covalent radii but not across four-membered rings, and their means are over the atoms. The mean bond length averages each kind of bond's median. The formation energy is from the elements' crystals, in the same build and at the same cutoff but on their own k-meshes, with no correction. The electrons' responses are plain r²SCAN's. ε∞ and the Born charges are by perturbation theory, on a shifted 2×2×2 mesh. The spectrum is the DFT code's, of independent electrons on a 2×2×2 mesh, with the empty bands raised by HSE06's shift. Tauc's line is fitted where α is 100,000 to 400,000 per cm. The index is at 1550 nm, from that spectrum alone. The index leaves out the defects' absorption, below the Tauc gap or under 0.25 eV in r²SCAN. From that cut up to the foot of the range of Tauc's fit, or to 0.2 eV above the cut if that is higher, ε₂ is capped by a curve of Tauc's form, (1 − cut/E)², which is scaled to meet the spectrum there, so that ε₂ falls to zero with no step. That shape is a choice. The cut, and the share of ε₂ that the cap keeps, are the whole glass's. A nearly gapless cell's index can be a fifth from the others'. In plain r²SCAN this cell's gap is 1.29 eV at Γ, but 1.23 eV on the spectrum's mesh, so a gap at Γ overstates its band gap.", "check_against_measurements": "None of these values has been checked against measurements.", "atoms_in_the_cell": {"Sb": 6, "Se": 92}, "density_g_per_cm3": 4.348, "youngs_modulus_gpa": null, "mean_coordination": 2.061, "mean_bond_length_angstrom": 2.4, "formation_energy_ev_per_atom": 0.046, "static_dielectric_constant": 9.121, "refractive_index": 2.691, "tauc_gap_ev": null, "bulk_modulus_gpa": null, "shear_modulus_gpa": null, "electronic_dielectric_constant": 7.463, "hse06_gap_between_levels_at_gamma_ev": 1.813, "failures": [], "structure_relaxed_by_dft": {"cubic_cell_side_angstrom": 14.509, "positions_angstrom": {"Sb": [[3.239, 5.743, 11.616], [11.173, 9.396, 0.706], [8.3, 1.324, 8.312], [10.592, 3.528, 13.07], [2.178, 2.107, 10.037], [7.258, 3.228, 5.444]], "Se": [[10.353, 13.771, 4.463], [8.95, 3.022, 1.928], [2.386, 8.901, 3.768], [7.853, 1.189, 13.825], [5.387, 5.115, 10.502], [4.222, 1.965, 6.233], [4.868, 3.368, 8.348], [1.014, 14.376, 7.483], [1.515, 7.102, 2.537], [5.823, 7.791, 13.665], [8.248, 8.188, 2.065], [13.47, 0.111, 1.026], [5.936, 6.973, 7.508], [3.327, 8.042, 10.434], [10.301, 1.669, 11.24], [14.155, 7.7, 10.728], [7.011, 4.235, 13.289], [5.852, 0.986, 0.512], [12.873, 10.695, 8.927], [13.749, 8.587, 8.588], [7.815, 9.648, 3.864], [11.745, 1.167, 7.786], [0.106, 12.95, 12.769], [5.19, 6.517, 3.881], [12.161, 4.385, 8.402], [3.158, 11.777, 1.292], [9.333, 6.945, 8.442], [10.475, 10.445, 9.081], [11.731, 1.589, 1.391], [6.123, 9.304, 7.595], [12.114, 13.354, 7.554], [5.844, 1.541, 9.407], [0.574, 1.99, 6.712], [3.563, 2.361, 12.334], [14.187, 3.088, 12.771], [10.571, 12.015, 2.936], [4.298, 11.4, 13.779], [6.701, 0.828, 2.769], [3.155, 11.229, 8.389], [12.786, 3.757, 1.898], [1.951, 12.67, 11.32], [11.288, 8.221, 4.286], [6.624, 9.314, 0.682], [3.182, 3.462, 4.794], [8.238, 11.636, 2.688], [13.786, 13.601, 3.103], [12.033, 5.548, 6.35], [9.21, 13.915, 0.22], [1.395, 0.078, 3.768], [10.175, 7.564, 13.692], [1.449, 8.962, 11.524], [10.143, 12.609, 6.5], [7.044, 10.949, 11.903], [7.752, 0.695, 5.902], [8.776, 4.872, 11.776], [3.847, 13.336, 12.538], [12.664, 4.75, 12.064], [11.868, 7.365, 2.185], [2.45, 5.018, 7.653], [4.788, 4.31, 3.258], [6.985, 6.509, 5.427], [7.683, 4.87, 0.91], [9.991, 12.84, 12.816], [4.818, 11.974, 2.949], [0.092, 11.26, 14.428], [10.191, 8.804, 11.656], [11.598, 14.335, 11.946], [2.269, 1.534, 14.093], [13.33, 8.641, 5.375], [2.162, 7.468, 0.333], [14.104, 5.173, 5.363], [4.361, 13.313, 8.501], [13.362, 9.376, 13.748], [1.988, 13.249, 5.484], [10.015, 8.938, 7.361], [12.86, 1.826, 5.852], [8.544, 3.796, 7.653], [4.842, 14.214, 3.662], [1.934, 3.652, 0.716], [9.422, 3.923, 4.021], [14.357, 1.508, 11.021], [0.46, 3.226, 2.467], [6.575, 12.544, 8.41], [0.939, 10.656, 3.223], [7.671, 12.737, 10.484], [14.051, 10.825, 5.168], [7.921, 8.968, 11.018], [1.409, 4.664, 9.787], [1.152, 6.556, 6.512], [4.2, 10.223, 6.567], [4.288, 6.358, 0.238], [11.149, 6.137, 9.689]]}}, "notes_on_the_results": {"why_null": "Values of tauc_gap_ev that aren't known to be sound are left out. Values of youngs_modulus_gpa, bulk_modulus_gpa and shear_modulus_gpa that aren't known to be sound are left out."}, "run_times": ["melt and quench on a learned NEP in LAMMPS, and an anneal on PET-MAD-S 1.6, of which only 4 hot melts are used here, 6 runs (98 to 104 atoms): 976 to 1,473 s each on 4 vCPUs (AMD EPYC).", "r²SCAN+rVV10 dynamics in the DFT code, for one of a quench's four stages, 16 runs (98 to 104 atoms): 144 to 265 s each on one H200.", "r²SCAN+rVV10 relaxation, 4 runs (98 to 104 atoms): 210 to 493 s each on 8 vCPUs (AMD EPYC).", "r²SCAN optical spectrum and HSE06 levels in the DFT code, 4 runs (98 to 104 atoms): 181 to 255 s each on 16 vCPUs (AMD EPYC).", "r²SCAN+rVV10 elastic constants in the DFT code, with the ions' moves proposed by the learned potential PET-MAD-S 1.6, 4 runs (98 to 104 atoms): 162 to 591 s each on 16 vCPUs (AMD EPYC, Intel Xeon).", "r²SCAN response to a field in the DFT code, 4 runs (98 to 104 atoms): 392 to 1,361 s each on 16 vCPUs (AMD EPYC, Intel Xeon).", "r²SCAN+rVV10 force constants in the DFT code, along moves proposed by the learned potential PET-MAD-S 1.6, 4 runs (98 to 104 atoms): 170 to 296 s each on 16 vCPUs (AMD EPYC, Intel Xeon)."]}